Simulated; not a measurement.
{"formula": "La2ScMg5", "space_group": "I4/mmm", "property": "optical response and colour of a metal", "method": {"name": "r²SCAN", "program": "dft", "known_error": "In our tests on 21 metals, its reflectance near 633 nm missed the measured one by 4 percentage points in the median, but by 19 to 28 in copper, TiN and AuAl₂, and in an earlier test by 38 in VN."}, "notes": ["The spectrum is that of independent particles, without local fields or spin–orbit coupling. The free electrons' damping isn't calculated, but taken as 0.1 eV. The transitions between bands are smeared by 0.1 eV, and their lifetimes, which would smooth peaks and dips, are left out.", "A reflectance is a flat surface's at normal incidence, and the colour is that of its mirror reflection in daylight. They and ε are means over polarisations. The film is free-standing and has that mean ε, and the sunlight is AM1.5G. The sphere is far smaller than the wavelength, and a value for a range is a mean over photon energy. The dip is the lowest clear local minimum from 390 to 750 nm, and its place is only rough.", "These are the figures of the magnetic order that is given, and can change much with that order. The plasma energy and colour can be far off if the moments are false. r²SCAN misplaces the f levels of La, so the transitions from or to them are unreliable.", "The lowest plasmon is taken as the first energy at which ε₁ rises through zero with an ε₂ under 2, or under 5 if that zero is sharp. The strongest peak of energy loss can lie far higher. Over 8 eV ε₁ often grazes zero, so the plasmon can be many eV wide, and another zero could have counted. Its energy hasn't been tested against measurement."], "caution": "The crystal's structure or ground state is in some doubt; see the notes after the results.", "structure": {"cell": {"a": 5.083, "c": 16.622}, "sites": [["La", "4e", 0, 0, 0.2586], ["Sc", "2a", 0, 0, 0], ["Mg", "2b", 0, 0, 0.5], ["Mg", "8g", 0, 0.5, 0.1068]], "relaxed_in": "r²SCAN", "starting_structure": "a calculated one from the Alexandria database"}, "values": {"unscreened_plasma_energy_of_free_electrons_eV": 3.12, "least_unscreened_plasma_energy_over_polarisations_eV": 2.54, "polarisation_of_plasmon_and_onset": "across c", "lowest_plasmon_eV": 10.94, "interband_onset_eV": null, "reflectance_percent": {"450 nm": 61, "550 nm": 64, "633 nm": 62, "650 nm": 62}, "permittivity_at_633_nm": {"ε1": -7.3, "ε2": 20}, "dip_in_reflectance": {"wavelength_nm": 660, "reflectance_percent": 62}, "interband_ε2": {"0.5 eV": 64, "0.75 eV": 48, "1 eV": 43, "1.25 eV": 34, "1.5 eV": 26, "2 eV": 19, "3 eV": 7.2, "5 eV": 4.7}, "plasmonic_quality_−ε1/ε2_at_633_nm": 0.37, "colour_CIELAB": {"L*": 84, "a*": -3, "b*": 2, "C*": 4}, "sunlight_absorbed_by_an_opaque_piece_percent": 36, "daylight_through_a_10_nm_film_percent": 24, "width_of_hyperbolic_range_eV": 0.0, "absorption_of_a_small_sphere_in_water_um2_per_um3": {"400 to 700 nm": 22, "700 to 1350 nm": 4.8}, "mean_interband_ε2_from_800_to_2500_nm": 42}, "ground_state": {"method": "r²SCAN", "program": "dft", "energy_above_hull_meV_per_atom": 69, "magnetic_order": "ferromagnetic", "kind_of_order_is_decided_in_this_method": false}, "notes_on_the_results": {"notes": ["The free electrons' plasma energy is 3.12 eV (3.4 across c and 2.5 along c). The plasmon is given for light polarised across c, where the crystal conducts best. With the transitions between bands, the lowest plasmon lies at 10.94 eV, where that polarisation's ε₁ rises through zero and ε₂, with the free electrons' part, is 0.19.", "For light polarised across c, the ε₂ of the transitions between bands is already over 1 at 0.3 eV, the lowest energy that is looked at, so no onset is given. A clear window, in which it stays under 1 just above the plasmon, is looked for only where the plasmon lies under 5 eV.", "At 633 nm, depending on the polarisation, it reflects 60% across c and 67% along c, a contrast of 7 points.", "The absorption of a small sphere of it in water has no strong, clear peak between 0.5 and 5 eV, but rises to 108 μm² per μm³ by 5 eV. The sphere's plasmon needs ε₁ near −3.5 and a small ε₂.", "From 0.35 eV to 0.86 eV, ε₁ is negative for one polarisation and positive for another. But to count as hyperbolic it has to be larger in size than ε₂ in both, and no such range is 0.05 eV wide. Within that stretch it comes nearest at 0.51 eV, where ε is −29 + 71i across c and 14 + 70i along c.", "The remaining notes are on the crystal's structure and ground state.", "The magnetic order is undecided, since a rougher run with opposed spins, which are slight within the atomic spheres, ended near or below parallel spins and wasn't followed up. DFT often gives a metal weak moments that the real one lacks, so this one's may not be real."]}, "run_times": {"this_property": ["r²SCAN single point with independent-particle optics (8 atoms, 392 k-points, 196-point k-mesh for the optics, 132 bands, k·p interpolation between the k-points, spin-polarised): 75 s on 4 vCPUs (AMD EPYC)."]}}